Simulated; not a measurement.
{"kind": "a ferroelectric domain wall in a random alloy", "material": "Al₀.₇₅₀Sc₀.₁₂₅Y₀.₁₂₅N", "phase": "wurtzite (P6₃mc), whose non-polar parent has flat hexagonal layers. That phase is assumed, and needn't be the stable one, nor switch in practice", "condition": "on its own relaxed lattice", "wall": "180° wall on (11-20), the armchair inversion boundary", "method": "Plane-wave PAW DFT at 0 K, with no applied field and no zero-point energy, in the DFT code, whose builds are named with the runs below. The main method is r²SCAN+rVV10, on whose forces the structures were relaxed. The periodic cell has 240 sites and two walls, and is 24 Å long. It holds one random arrangement (number 1), with the guests spread evenly over the planes, and its lattice is the single domain's, relaxed in the host's shape. The wall's energy is the mean of four walls, from two cells in which the domains have changed places, so that the alloy's local preference for either domain cancels. One wall was then put at four places, 1.6 Å apart, which climbing elastic bands join, with the wall held flat, so that all the rows of atoms in one plane reverse together. A wall that moves row by row meets lower barriers. The learned potential PET-MAD proposed starts and steps. It relaxed 6 shaken copies of each single domain, 11 of each place of the wall and several starting paths for each band, and DFT tried the lowest. A copy of a single domain in which a row had reversed wasn't counted, though in a rich alloy one can be lower. The values in r²SCAN, PBEsol, LDA and HSE06 are single points on the main method's structures, stretched as each one's lattice of the pure host is, which tend to agree better than separate relaxations would. In a rich alloy the pure host's stretch leaves the other methods under stress. The DFT code's energies are on a shifted 2×2×1 k-mesh, at a cutoff of 540 eV (510 in HSE06). Its search for lower electronic states was on for each of those points, which were closed shells, without spin.", "numerical_checks": "One arrangement in a small cell is only a sample. Along one series of AlScN the wall's energy strayed from a smooth trend by up to about 20%. Barriers hold only for the cell that is named, since in AlN eight lone defects' effects on one changed by 100% of their mean size, on average, in a cell of twice the area.", "series": ["The 180° wall on (11-20), the armchair inversion boundary, in AlN alloyed with Sc and Y in the ratio 1:1, in arrangement 1, changing the share of its Al that is replaced", "The 180° wall on (11-20), the armchair inversion boundary, in AlN with about 25% of its Al replaced, in arrangement 1, changing the guests"], "lab_check": "No measured barrier or binding energy was found, nor any directly measured wall energy, so those are unchecked. The main method met five of six marks on walls' structure and gap, which were set beforehand. At GaN's (10-10) wall one domain's Ga layers lie 7.5 pm along c from the other's N layers, against a measured 8 ± 1 (7% less), and the wall expands by 4.7 pm, against 0 ± 4, which is the miss (1.7% of the planes' spacing; Labat et al., doi:10.1021/acsnano.5b03857). That plane is lower than (11-20), as is seen. The gap there is unchanged within 0.4%, where luminescence suggests a fall of 0.55% (arXiv:1607.04036). That met its mark only barely, so small changes of a gap shouldn't be trusted. In GaN with 31% Sc, the steps between facing columns are 2% larger for the metals, and 15% smaller for N, than those imaged in a film that its authors modelled at that share (arXiv:2312.08645).", "wall_energy_mJ_per_m2": {"r²SCAN+rVV10": 242, "r²SCAN": 232, "PBEsol": 225, "LDA": 238, "HSE06": 227}, "mean_barrier_of_the_three_steps_in_both_directions_mJ_per_m2": {"r²SCAN+rVV10": 206, "r²SCAN": 207, "PBEsol": 186, "LDA": 196, "HSE06": 204}, "agreement": "The methods agree on the sign of the wall's energy, and span 7% of the largest value. The methods agree on the sign of the mean barrier to one step of the wall, and span 10% of the largest value.", "frame": "The wall lies in the xy plane, with the domain A above it and B below, and a step moves it upwards, so that B grows. From the non-polar parent, A's cations are shifted against its anions towards +x, and B's towards −x, and at a 90° wall both towards +z as well. A row is a line of atoms along x.", "steps": [{"band": 1, "cations_in_the_rows_that_reverse": {"Al": 6, "Sc": 1, "Y": 1}, "barrier_upwards_and_downwards_eV": {"r²SCAN+rVV10": [1.155, 1.425], "r²SCAN": [1.161, 1.424], "PBEsol": [1.074, 1.296], "LDA": [1.118, 1.351], "HSE06": [1.142, 1.399]}}, {"band": 2, "cations_in_the_rows_that_reverse": {"Al": 6, "Sc": 1, "Y": 1}, "barrier_upwards_and_downwards_eV": {"r²SCAN+rVV10": [2.05, 1.179], "r²SCAN": [2.043, 1.179], "PBEsol": [1.839, 1.067], "LDA": [1.924, 1.112], "HSE06": [2.014, 1.154]}}, {"band": 3, "cations_in_the_rows_that_reverse": {"Al": 6, "Sc": 1, "Y": 1}, "barrier_upwards_and_downwards_eV": {"r²SCAN+rVV10": [1.218, 1.804], "r²SCAN": [1.237, 1.823], "PBEsol": [1.111, 1.624], "LDA": [1.139, 1.674], "HSE06": [1.222, 1.796]}}], "in_r²SCAN+rVV10": {"lattice_Å": {"a": 3.248, "c": 5.079}, "shift_between_the_domains_as_a_share_of_the_pure_host's": 0.963, "wall's_area_in_the_cell_Å2": 114.3, "pure_host's_wall_energy_mJ_per_m2": 299, "bonds_and_charges": {"about": "An ion's neighbours are the counter-ions within 1.27 times the mean of its three shortest bonds.", "in_a_single_domain": {"Al": {"ions_by_number_of_neighbours": {"4": 90}, "shortest_mean_longest_bond_Å": [1.823, 1.916, 2.024], "least_and_most_Bader_charge": [2.48, 2.5]}, "N": {"least_and_most_Bader_charge": [-2.5, -1.99]}, "Sc": {"ions_by_number_of_neighbours": {"4": 14, "5": 1}, "shortest_mean_longest_bond_Å": [1.996, 2.079, 2.626], "least_and_most_Bader_charge": [1.84, 1.89]}, "Y": {"ions_by_number_of_neighbours": {"4": 14, "5": 1}, "shortest_mean_longest_bond_Å": [2.127, 2.208, 2.733], "least_and_most_Bader_charge": [1.94, 2.01]}}, "within_2.9_Å_of_the_walls": {"Al": {"ions_by_number_of_neighbours": {"4": 48}, "shortest_mean_longest_bond_Å": [1.807, 1.91, 2.059], "least_and_most_Bader_charge": [2.48, 2.5]}, "N": {"least_and_most_Bader_charge": [-2.51, -1.97]}, "Sc": {"ions_by_number_of_neighbours": {"4": 8}, "shortest_mean_longest_bond_Å": [1.967, 2.065, 2.167], "least_and_most_Bader_charge": [1.84, 1.89]}, "Y": {"ions_by_number_of_neighbours": {"4": 6, "5": 2}, "shortest_mean_longest_bond_Å": [2.128, 2.232, 2.718], "least_and_most_Bader_charge": [1.95, 2.01]}}}}, "gap_on_the_k-mesh,_which_misses_Γ,_in_a_single_domain_and_with_the_walls_eV": {"r²SCAN+rVV10": [3.68, 3.69], "HSE06": [4.52, 4.52]}, "structure_in_r²SCAN+rVV10": {"about": "The atoms within 2.9 Å of the plane where the domains were joined, in Å.", "cell": [[10.158, 0.0, 0.0], [0.0, 11.251, 0.0], [-0.011, 2.716, 24.409]], "atoms": ["Al -0.242 4.600 -2.469", "Al 2.224 6.429 -2.435", "N 0.336 6.437 -2.473", "N 2.770 4.578 -2.428", "Al -0.279 10.304 -2.492", "Al 2.191 0.904 -2.471", "N 0.310 0.882 -2.523", "N 2.647 10.322 -2.336", "Sc 4.905 4.585 -2.341", "Al 7.437 6.371 -2.355", "N 5.561 6.504 -2.128", "N 7.997 4.578 -2.508", "Y 4.890 10.313 -2.420", "Al 7.463 0.998 -2.560", "N 5.586 1.079 -2.602", "N 7.963 10.417 -2.571", "Al -0.134 1.843 -0.930", "Al 2.183 3.682 -0.842", "N 0.287 3.695 -0.861", "N 2.639 1.845 -0.876", "Al -0.083 7.320 -0.854", "Al 2.153 9.262 -0.864", "N 0.153 9.275 -0.874", "N 2.650 7.426 -0.875", "Sc 4.785 1.852 -0.911", "Al 7.561 3.652 -0.866", "N 5.657 3.640 -0.720", "N 8.103 1.882 -1.031", "Al 4.647 7.450 -0.778", "Y 7.609 9.139 -0.795", "N 5.353 9.115 -0.671", "N 8.217 7.055 -0.864", "Al 0.397 10.206 0.823", "Al 2.758 0.761 0.742", "N 0.032 0.848 0.798", "N 2.291 10.147 0.811", "Al 0.356 4.576 0.866", "Al 2.743 6.492 0.855", "N 0.037 6.455 0.895", "N 2.334 4.604 0.846", "Al 5.381 10.151 0.847", "Sc 8.092 0.947 0.815", "N 4.657 0.565 0.638", "N 7.254 10.409 0.958", "Y 5.629 4.857 1.066", "Al 8.282 6.326 0.801", "N 4.578 6.721 0.874", "N 7.918 4.490 0.854", "Al 0.493 7.412 2.457", "Al 2.941 9.312 2.403", "N -0.230 9.176 2.286", "N 2.365 7.469 2.497", "Al 0.482 1.804 2.447", "Al 2.862 3.659 2.438", "N -0.051 3.645 2.500", "N 2.413 1.763 2.383", "Al 5.340 7.483 2.342", "Sc 7.848 9.256 2.436", "N 4.911 9.335 2.510", "N 7.238 7.271 2.074", "Y 5.369 1.657 2.419", "Al 8.203 3.583 2.510", "N 4.699 3.667 2.624", "N 7.587 1.843 2.570"]}, "run_times": ["r²SCAN+rVV10 relaxation of the unit cell, with starts or steps proposed by the learned potential PET-MAD, and its Berry phases (4 atoms): 26 s on 8 vCPUs (AMD EPYC).", "r²SCAN+rVV10 relaxations and elastic bands of a clean wall in the DFT code, with starts or steps proposed by the learned potential PET-MAD (60 atoms): 322 s on 8 vCPUs (AMD EPYC).", "r²SCAN+rVV10 single points, with a search for lower electronic states (60 atoms): 61 s on 8 vCPUs (AMD EPYC).", "r²SCAN+rVV10 relaxations of the alloy's two single domains, in the DFT code, with starts or steps proposed by the learned potential PET-MAD (240 atoms): 459 s on 16 vCPUs (Intel Xeon 6975P-C).", "r²SCAN+rVV10 relaxations of the alloy with the wall at one place, in the DFT code, with starts or steps proposed by the learned potential PET-MAD, 5 runs (240 atoms): 290 to 652 s each on 16 vCPUs (AMD EPYC, Intel Xeon).", "r²SCAN+rVV10 elastic bands of one step of the wall, in the DFT code, with starts or steps proposed by the learned potential PET-MAD, 3 runs (240 atoms): 1,473 to 3,219 s each on 16 vCPUs (AMD EPYC, Intel Xeon).", "r²SCAN+rVV10 single points, with a search for lower electronic states (240 atoms): 2,037 s on 16 vCPUs (Intel Xeon).", "r²SCAN relaxation of the unit cell, with starts or steps proposed by the learned potential PET-MAD, and its Berry phases (4 atoms): 22 s on 8 vCPUs (AMD EPYC).", "r²SCAN single points, with a search for lower electronic states (240 atoms): 2,366 s on 16 vCPUs (Intel Xeon).", "PBEsol relaxation of the unit cell, with starts or steps proposed by the learned potential PET-MAD, and its Berry phases (4 atoms): 20 s on 8 vCPUs (AMD EPYC).", "PBEsol single points, with a search for lower electronic states (240 atoms): 361 s on 16 vCPUs (Intel Xeon).", "LDA relaxation of the unit cell, with starts or steps proposed by the learned potential PET-MAD, and its Berry phases (4 atoms): 17 s on 8 vCPUs (AMD EPYC).", "LDA single points, with a search for lower electronic states (240 atoms): 1,101 s on 16 vCPUs (Intel Xeon).", "HSE06 relaxation of the unit cell, with starts or steps proposed by the learned potential PET-MAD (4 atoms): 19 s on 8 vCPUs (AMD EPYC).", "HSE06 single points, with a search for lower electronic states (240 atoms): 12,161 s on 16 vCPUs (Intel Xeon)."]}